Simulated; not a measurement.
{"formula": "C7H6F2", "space_group": "P2_1/c", "property": "Bader charges", "method": {"name": "r²SCAN+rVV10, with Bader's analysis of the density", "program": "our DFT code", "known_error": "In our tests on over 100 crystals, our DFT code's and VASP's mean charges of an element differed by 0.01 e in the median, and by about 0.3 e at most, in perchlorates, where our DFT code's match a calculation with all the electrons."}, "notes": ["Sites are numbered by element in the order of the structure's list, and are given only where an element's atoms differ by 0.05 e or more.", "A Bader charge is not an oxidation state: in a salt it's usually smaller, and in an alloy it also counts how the atoms share the space.", "Our own script averages the atoms' charges, and gives any maximum of the density on a bond between two like atoms of a non-metal or metalloid to those atoms.", "The remaining notes are on the crystal's structure and ground state.", "In a crystal of molecules, the gap in r²SCAN+rVV10 was typically 35 to 45% narrower than by G₀W₀ in our tests."], "structure": {"cell": {"a": 5.809, "b": 7.63, "c": 13.051, "beta": 102.72}, "sites": [["C", "4e", -0.0131, 0.0876, 0.1374], ["C", "4e", -0.0003, 0.0433, 0.2422], ["C", "4e", 0.1767, 0.1693, 0.1085], ["C", "4e", 0.1993, 0.084, 0.3184], ["C", "4e", 0.379, 0.2085, 0.1844], ["C", "4e", 0.3888, 0.168, 0.2892], ["C", "4e", 0.4033, 0.7236, 0.1284], ["H", "4e", 0.1468, 0.023, 0.7356], ["H", "4e", 0.1717, 0.5583, 0.4211], ["H", "4e", 0.1683, 0.2038, 0.0273], ["H", "4e", 0.2086, 0.0509, 0.4], ["H", "4e", 0.2683, 0.7065, 0.6588], ["H", "4e", 0.4731, 0.7265, 0.8377], ["F", "4e", 0.2971, 0.5828, 0.0706], ["F", "4e", 0.4764, 0.669, 0.5567]], "relaxed_in": "r²SCAN+rVV10", "starting_structure": "a measured one from the Crystallography Open Database"}, "values": {"mean_charges_e": {"C": 0.13, "H": 0.08, "F": -0.68}, "charges_of_unlike_sites_e": {"C1": -0.05, "C2": -0.04, "C3": -0.02, "C4": -0.05, "C5": -0.04, "C6": -0.03, "C7": 1.12}, "mean_basin_volumes_Å3": {"C": 10.3, "H": 6.2, "F": 15.7}}, "ground_state": {"method": "r²SCAN+rVV10", "program": "our DFT code", "energy_above_hull_meV_per_atom": 193, "magnetic_order": "none"}, "notes_on_the_results": {"notes": ["The remaining notes are on the crystal's structure and ground state.", "Its volume ends 7% smaller than in the measured structure from which it began. The calculation leaves out thermal and zero-point expansion."]}, "run_times": {"this_property": ["Our DFT code, r²SCAN+rVV10 single point with Bader charges (60 atoms, 72 k-points): 24 s on 16 vCPUs (AMD EPYC)."]}}